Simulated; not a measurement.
{"formula": "Ag3F5", "space_group": "C2/m", "property": "barrier to an atom's migration", "of": {"atom": "F", "mechanism": "interstitial", "path": "the easiest"}, "method": {"name": "a search for hops in the learned potential PET-OMat, which gave no path to be calculated in r²SCAN", "program": "UPET 0.3.1 and ASE 3.30", "known_error": "For self-interstitials in our tests, plain r²SCAN was within 0.06 eV of the measured barrier in four pure metals, and 0.8 eV above it in platinum."}, "notes": ["Within one search, any second potential only recalculates the energies, with no atom moved, and its figures aren't given here.", "The remaining notes are on the crystal's structure and ground state.", "Without a U, r²SCAN can turn an insulating oxide or halide with moments into a metal.", "r²SCAN can give a metal moments that are too large, or that the real one lacks, and can choose the wrong order."], "caution": "Some of these results are doubtful; see the notes after them.", "structure": {"cell": {"a": 6.944, "b": 10.991, "c": 6.699, "beta": 111.17}, "sites": [["Ag", "2a", 0, 0, 0], ["Ag", "2d", 0, 0.5, 0.5], ["Ag", "4g", 0, 0.3266, 0], ["Ag", "4h", 0, 0.1618, 0.5], ["F", "4i", 0.1456, 0, 0.4042], ["F", "8j", 0.0766, 0.322, 0.3353], ["F", "8j", 0.1812, 0.134, 0.939]], "relaxed_in": "r²SCAN", "starting_structure": "a calculated one from the Alexandria database"}, "values": {"barrier_eV": null}, "ground_state": {"method": "r²SCAN", "program": "dft", "energy_above_hull_meV_per_atom": 17, "magnetic_order": "ferrimagnetic", "kind_of_order_is_decided_in_this_method": false}, "notes_on_the_results": {"notes": ["No barrier is given, since the perfect crystal is unstable in the learned potential PET-OMat: relaxed from small random shifts, its atoms end up to 0.7 Å from their sites, and its energy falls by 1 meV per atom, which is too far for the search to follow hops between those sites. That rests on structures that the potential relaxed and DFT didn't.", "The remaining notes are on the crystal's structure and ground state.", "The magnetic order is undecided, since the lowest states are too close to rank with confidence."]}, "run_times": {"this_property": ["The learned potential PET-OMat, relaxations and nudged elastic bands for an interstitial's hops, unfinished (81 atoms): 22 s on 16 vCPUs (Intel Xeon)."]}}